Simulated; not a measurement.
{"formula": "Ba3SnO", "space_group": "Pm-3m", "property": "Seebeck coefficient against doping and temperature", "of": {"carriers": "holes"}, "method": {"name": "Boltzmann equation at a constant relaxation time, on HSE06's bands with spin–orbit coupling, as our own script fitted them to its levels and r²SCAN's", "program": "The DFT code and BoltzTraP2 26.3.1", "known_error": "In our tests on five undoped semimetals at 300 K, it had the wrong sign in two, and missed the measured coefficients by 8 to 79 μV/K, while it gave another, Fe₂VAl, a false gap of about 1 eV. In our tests on 16 doped crystals with gaps under 1 eV in r²SCAN, it missed 66 measured coefficients by 20 μV/K in the median, and nine in ten by under 70."}, "notes": ["BoltzTraP2 interpolated the bands from 92 k-points that symmetry leaves distinct, and misses further points near the edges by about 2 meV.", "The undoped values hang on the gap, and the coefficient above all on the assumption that electrons and holes have the same relaxation time.", "Each mass is that of one parabolic band with as many holes and the same conductivity or Seebeck coefficient. Those are of the holes alone, and count the undoped crystal's own among them.", "While one sign of carrier conducts, the coefficient depends on how the relaxation time changes with energy, and not on its length. The second set of values has scattering in proportion to the density of states, which in doped crystals missed measurements by more, nearly always falling short, and sometimes had the wrong sign.", "Doping only moves the Fermi level in the static crystal's bands, which is crude at 10²¹ per cm³. Phonon drag and polarons are left out, and whether the crystal can be so doped or so heated isn't calculated."], "caution": "Some of these results are doubtful; see the notes after them.", "values": {"net_doping_per_cm3": [1e+18, 1e+19, 1e+20, 1e+21], "seebeck_coefficient_microvolt_per_K": {"300 K": [19, 132, 48, null], "600 K": [24, 57, 92, 56], "900 K": [30, 44, 107, 82]}, "seebeck_coefficient_with_scattering_by_density_of_states_microvolt_per_K": {"300 K": [5, 94, 13, null], "600 K": [56, 68, 39, -34], "900 K": [54, 57, 49, -37]}, "conductivity_over_relaxation_time_1e18_per_ohm_m_s": {"300 K": [1.4, 2.0, 13, null], "600 K": [4.4, 4.6, 12, 53], "900 K": [7.6, 7.8, 12, 50]}, "undoped_seebeck_coefficient_microvolt_per_K": {"300 K": -2, "600 K": 20, "900 K": 28}, "undoped_seebeck_coefficient_with_scattering_by_density_of_states_microvolt_per_K": {"300 K": -6, "600 K": 54, "900 K": 54}, "undoped_conductivity_over_relaxation_time_1e18_per_ohm_m_s": {"300 K": 1.4, "600 K": 4.4, "900 K": 7.6}, "undoped_carriers_of_each_sign_per_cm3": {"300 K": 4e+18, "600 K": 1.7e+19, "900 K": 3.9e+19}, "fermi_level_below_the_valence_band_top_eV": {"300 K": [-0.03, 0.0, 0.15, null], "600 K": [-0.02, 0.0, 0.13, 0.48], "900 K": [-0.01, 0.0, 0.11, 0.45]}, "conductivity_mass_in_electron_masses": {"300 K": [0.17, 0.18, 0.21, null], "600 K": [0.2, 0.2, 0.23, 0.53], "900 K": [0.24, 0.24, 0.27, 0.56]}, "seebeck_mass_in_electron_masses": {"300 K": [0.49, 0.47, 0.35, null], "600 K": [0.4, 0.4, 0.38, 0.94], "900 K": [0.41, 0.41, 0.43, 0.96]}, "highest_power_factor_over_relaxation_time_1e10_W_per_m_K2_s": {"300 K": 5.7, "600 K": 16, "900 K": 34}, "doping_at_that_power_factor_per_cm3": {"300 K": 3e+19, "600 K": 1e+21, "900 K": 1e+21}, "seebeck_coefficient_at_that_power_factor_microvolt_per_K": {"300 K": 117, "600 K": 56, "900 K": 82}, "with_a_coefficient_of_at_least_100_microvolt_per_K": {"highest_power_factor_over_relaxation_time_1e10_W_per_m_K2_s": {"600 K": 10, "900 K": 19}, "doping_at_that_power_factor_per_cm3": {"600 K": 8e+19, "900 K": 2e+20}, "seebeck_coefficient_at_that_power_factor_microvolt_per_K": {"600 K": 100, "900 K": 100}}, "gap_of_these_bands_eV": 0.04}, "structure": {"cell": {"a": 5.436}, "sites": [["Ba", "3c", 0, 0.5, 0.5], ["Sn", "1a", 0, 0, 0], ["O", "1b", 0.5, 0.5, 0.5]], "relaxed_in": "r²SCAN+rVV10", "starting_structure": "a measured one from the Crystallography Open Database"}, "ground_state": {"method": "r²SCAN+rVV10", "program": "dft", "energy_above_hull_meV_per_atom": 0, "magnetic_order": "none"}, "notes_on_the_results": {"notes": ["The bands are r²SCAN's, corrected by a fit to HSE06's own levels at 70 k-points. Near the edges the fit misses a point that is left out of it by about 9 meV, on average.", "The bands have a gap of 0.04 eV, against an overlap of 0.01 eV in r²SCAN with spin–orbit coupling. A narrow gap or an overlap can change much with the method, and these results with it.", "Within 0.3 eV of their top, the valence bands have maxima at a point near k = (0.03, 0.03, 0) (one valley) and at a point near k = (0.1, 0, 0) (6 valleys). Here k is in the reciprocal axes of the conventional cell. Valleys with a barrier of under 15 meV between them count as one.", "If the real crystal has a gap, even HSE06 may leave it too narrow or closed, since the structure was relaxed without one, which can move the bonds that set it.", "The undoped crystal's own electrons and holes change the coefficient by 10 μV/K or more up to 10¹⁹ per cm³ at 300 K, up to 10¹⁹ at 600 K and up to 10²⁰ at 900 K, and the second set's often at heavier doping and lower temperature too. Those values hang on the gap, and on giving electrons and holes the same relaxation time.", "A null Seebeck coefficient at one doping is where the Fermi level would lie over 0.5 eV beyond the gap, which wasn't calculated.", "The highest power factor is sought among the dopings of 10¹⁷ to 10²¹ per cm³ that give the coefficient the carriers' own sign, and leave the Fermi level within 0.5 eV of the gap. At 600 and 900 K it is still rising at one of those limits. At 600 and 900 K its coefficient is under 100 μV/K in size, so the carriers' own conduction of heat would leave a poor thermoelectric.", "The remaining notes are on the crystal's structure and ground state.", "The ground state's bands, in r²SCAN+rVV10, touch or overlap only slightly, and that functional can close a real gap."]}, "run_times": {"this_property": ["r²SCAN single point, 2 runs (5 atoms): 3 s (54 k-points) and 3 s (9×9×9 k-mesh) on 4 vCPUs.", "r²SCAN single point with band energies, 4 runs (5 atoms, 7×7×7 k-mesh): from 4 s (bands at 9 k-points) to 14 s (bands at 191 k-points) on 4 vCPUs (AMD EPYC), summing to 28 s.", "r²SCAN+SOC single point with band energies, 4 runs (5 atoms, 500 k-points): from 14 s (bands at 19 k-points) to 27 s (bands at 63 k-points) on 16 vCPUs (Intel Xeon), summing to 69 s.", "r²SCAN+SOC single point with band energies, 2 runs (5 atoms, 500 k-points): 30 s (bands at 4 k-points) and 37 s (bands at 8 k-points) on 4 vCPUs.", "Gaussian-process model of a hybrid's correction to the bands, 4 runs: 1 to 2 s each on 4 vCPUs (Intel Xeon), summing to 7 s.", "HSE06+SOC single point with band energies, 3 runs (5 atoms, 54 k-points, light settings): from 5.1 min to 6.8 min (both of those: bands at 19 k-points) on 16 vCPUs, summing to 18 min.", "BoltzTraP2, band interpolation and Boltzmann transport (5 atoms, 8 bands, 92 irreducible k-points): 6 s on 4 vCPUs (Intel Xeon).", "BoltzTraP2, band interpolation and search for valleys (5 atoms, 8 bands, 92 irreducible k-points): 8 s on 4 vCPUs (Intel Xeon).", "Together these used 5.2 vCPU-hours."]}}